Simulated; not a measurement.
{"formula": "YNiCuGa2", "space_group": "I-4m2", "property": "plasma frequency and Fermi velocity", "method": {"name": "r²SCAN", "program": "The DFT code and BoltzTraP2 26.3.1", "known_error": "In our tests on 28 metals, its plasma frequencies missed the measured ones by 13% in the median and were mostly too high, most of all in the magnets Fe and FeSn, at 1.7 and 2.6 times the measured."}, "notes": ["BoltzTraP2 interpolated the bands from 1635 irreducible k-points. The sums over the Fermi surface are at 300 K, without spin–orbit coupling. The plasma frequency is Drude's, unscreened. All electrons are taken to have one mean free path λ, which isn't calculated. Correlations that make electrons heavier are left out."], "values": {"plasma_frequency_eV": 5.86, "rms_fermi_velocity_1e5_m_per_s": 6.03, "resistivity_times_mean_free_path_1e-16_ohm_m2": 9.09, "lowest_plasma_frequency_eV": 5.79, "highest_plasma_frequency_eV": 6.01, "resistivity_times_mean_free_path_along_best_axis_1e-16_ohm_m2": 8.77, "resistivity_times_mean_free_path_along_worst_axis_1e-16_ohm_m2": 9.8}, "structure": {"cell": {"a": 4.104, "c": 9.819}, "sites": [["Y", "2a", 0, 0, 0], ["Ni", "2c", 0, 0.5, 0.25], ["Cu", "2d", 0, 0.5, 0.75], ["Ga", "4e", 0, 0, 0.3721]], "relaxed_in": "r²SCAN", "starting_structure": "a calculated one from the Alexandria database"}, "ground_state": {"method": "r²SCAN", "program": "dft", "energy_above_hull_meV_per_atom": 51, "magnetic_order": "none"}, "notes_on_the_results": {"notes": ["The plasma frequency is 5.79 eV in the ab plane and 6.01 along c, with a root mean square of 5.86. On their own k-mesh, these sums have 0.60 states per eV and atom at the Fermi level.", "The resistivity times λ is 8.77 × 10⁻¹⁶ Ω m² in the ab plane and 9.80 along c, with a harmonic mean of 9.09."]}, "run_times": {"this_property": ["r²SCAN single point with band energies, 5 runs (5 atoms, 512 k-points): from 15 s (bands at 89 k-points) to 31 s (bands at 320 k-points) on 4 vCPUs (AMD EPYC), summing to 2.1 min.", "r²SCAN single point with band energies, 2 runs (5 atoms, 512 k-points): 14 s (bands at 556 k-points) and 22 s (bands at 1,635 k-points) on 16 vCPUs (AMD EPYC).", "BoltzTraP2, band interpolation and Boltzmann transport, 4 runs (5 atoms, 4 bands): from 7 s (89 irreducible k-points) to 22 s (1,635 irreducible k-points) on 4 vCPUs (Intel Xeon), summing to 48 s.", "Together these used 21 vCPU-minutes."]}}